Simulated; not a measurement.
{"formula": "PtAu3Zn8", "space_group": "Fmmm", "property": "orbital make-up of the electronic states", "method": {"name": "r²SCAN, with Löwdin's projections of the states", "program": "our DFT code", "known_error": "In our tests on 61 crystals, our DFT code and VASP agreed within 0.05 eV on a centre and 1 point on a share nine times in ten, but another choice of orbitals often changes a share by 10 to 60% of itself, and typically moves a centre by 0.1 eV, or by 0.3 for an early metal's d and 0.7 for a metal's p."}, "notes": ["Our DFT code projects the states on free atoms' orbitals, made orthogonal by Löwdin's method, and our own script averages over energy, so counts and shares are approximate.", "A shell's centre is the mean energy of the middle 80% of its filled states, over all its element's atoms, and its marks are the means around their 10% and 90% points. Its count includes its share of the bonds, so a formally empty shell has one too.", "In our tests against measurement (in arXiv:1505.05245 and arXiv:2007.11150), r²SCAN put the d states of Zn and Cd 1.6 to 3.2 eV too high.", "Energies are from the Fermi level, and states are counted down to −12 eV, or −17 for Zn 3d. A shell may have gaps between its marks, so its centre is a mean and needn't be a level. Weight in a distant band can pull a mark far out, and the centre too.", "Densities of states are of both spins, and are converged to about 5%, except beside narrow peaks and in dips. Those at the Fermi level are averaged over about 0.1 eV, so beside a steep edge they take in its tail.", "These states are calculated without spin–orbit coupling, which would split Au 5d and Pt 5d."], "caution": "Some of these results are doubtful; see the notes after them.", "structure": {"cell": {"a": 7.026, "b": 8.746, "c": 13.445}, "sites": [["Pt", "4a", 0, 0, 0], ["Au", "4b", 0, 0, 0.5], ["Au", "8f", 0.25, 0.25, 0.25], ["Zn", "16m", 0, 0.2459, 0.1027], ["Zn", "16n", 0.2437, 0, 0.1427]], "relaxed_in": "r²SCAN", "starting_structure": "a calculated one from the Alexandria database"}, "values": {"filled_shells": {"Pt 5d": {"electrons_per_atom": 9.4, "centre_eV": -3.29, "lower_mark_eV": -5.8, "upper_mark_eV": -2.0}, "Au 5d": {"electrons_per_atom": 9.8, "centre_eV": -5.1, "lower_mark_eV": -7.1, "upper_mark_eV": -4.0}, "Zn 3d": {"electrons_per_atom": 10.0, "centre_eV": -7.43, "lower_mark_eV": -7.9, "upper_mark_eV": -6.6}}, "states_at_the_fermi_level_per_eV_per_atom": 0.32, "mean_states_per_eV_per_atom_in_ranges_from_the_fermi_level": {"−1.5 to 0 eV": 0.29, "−0.3 to 0 eV": 0.3, "0 to 0.3 eV": 0.31, "0 to 1.5 eV": 0.3}, "shares_at_the_fermi_level_percent": {"Pt 5d": 5, "Au 5d": 4, "Zn 3d": 1, "the rest": 90}, "states_at_the_fermi_level_per_eV_per_atom_of_its_element": {"Pt 5d": 0.17, "Au 5d": 0.047, "Zn 3d": 0.007}}, "ground_state": {"method": "r²SCAN", "program": "our DFT code", "energy_above_hull_meV_per_atom": 49, "magnetic_order": "none"}, "notes_on_the_results": {"notes": ["Within 1.5 eV of the Fermi level the density of states, per eV and atom and averaged over about 0.1 eV, is highest (0.34) at −1.00 eV. Within 1.5 eV of the Fermi level it is lowest (0.23) at +1.40 eV.", "The rest of the states lies in shells that aren't named, such as most elements' outer s, or in no orbital, as between the atoms. At the Fermi level it is so large that the named shells are a poor description. Most metals' empty p shells aren't projected on, so their neighbours' counts and shares take in part of that weight."]}, "run_times": {"this_property": ["Our DFT code, r²SCAN single point with density of states (12 atoms, 7×7×7 k-mesh, 13×13×13 k-mesh for the density of states): 61 s on 16 vCPUs (Intel Xeon)."]}}